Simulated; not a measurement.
{"formula": "Tl4SnS4", "space_group": "P2_1/c", "property": "orbital make-up of the electronic states", "method": {"name": "r²SCAN+rVV10, with Löwdin's projections of the states", "program": "our DFT code", "known_error": "In our tests on 61 crystals, our DFT code and VASP agreed within 0.05 eV on a centre and 1 point on a share nine times in ten, but another choice of orbitals often changes a share by 10 to 60% of itself, and typically moves a centre by 0.1 eV, or by 0.3 for an early metal's d and 0.7 for a metal's p."}, "notes": ["Our DFT code projects the states on free atoms' orbitals, made orthogonal by Löwdin's method, and our own script averages over energy, so counts and shares are approximate.", "A shell's centre is the mean energy of the middle 80% of its filled states, over all its element's atoms, and its marks are the means around their 10% and 90% points. Its count includes its share of the bonds, so a formally empty shell has one too.", "Energies are from the valence-band top, and states are counted down to −17 eV. A shell may have gaps between its marks, so its centre is a mean and needn't be a level. Weight in a distant band can pull a mark far out, and the centre too.", "The shares of the highest filled and the lowest empty state are means over any states that are degenerate with them. Those within 0.3 eV can differ, since a flatter band nearby can outweigh that state.", "The rest of the states lies in shells that aren't named, such as most elements' outer s, or in no orbital, as between the atoms.", "These states are calculated without spin–orbit coupling, which would split Sn 5p and Tl 6p.", "The remaining notes are on the crystal's structure and ground state.", "The gap in r²SCAN+rVV10 is typically 20 to 30% too narrow, by our tests.", "With spin–orbit coupling a gap in r²SCAN+rVV10 is usually too narrow, so it needn't be nearer the real one than the gap without."], "caution": "The crystal's structure or ground state is in some doubt; see the notes after the results.", "values": {"filled_shells": {"Tl 6s": {"electrons_per_atom": 1.8, "centre_eV": -4.2, "lower_mark_eV": -6.1, "upper_mark_eV": -0.7}, "Tl 6p": {"electrons_per_atom": 1.0, "centre_eV": null, "lower_mark_eV": null, "upper_mark_eV": -0.9}, "Sn 5s": {"electrons_per_atom": 1.1, "centre_eV": -8.28, "lower_mark_eV": -13.2, "upper_mark_eV": -5.3}, "Sn 5p": {"electrons_per_atom": 2.0, "centre_eV": null, "lower_mark_eV": null, "upper_mark_eV": -2.3}, "S 3p": {"electrons_per_atom": 4.6, "centre_eV": -2.05, "lower_mark_eV": -5.2, "upper_mark_eV": -0.6}}, "shares_within_0.3_eV_of_the_valence_band_top_percent": {"S 3p": 64, "Tl 6s": 25, "Tl 6p": 7, "Sn 5p": 1, "the rest": 3}, "shares_within_0.3_eV_of_the_conduction_band_bottom_percent": {"Tl 6p": 46, "S 3p": 22, "Sn 5s": 15, "Tl 6s": 3, "Sn 5p": 2, "the rest": 12}, "shares_of_the_highest_filled_state_percent": {"S 3p": 59, "Tl 6s": 28, "Tl 6p": 8, "Sn 5p": 2, "the rest": 3}, "shares_of_the_lowest_empty_state_percent": {"Tl 6p": 52, "S 3p": 19, "Sn 5s": 13, "Tl 6s": 1, "the rest": 14}}, "structure": {"cell": {"a": 8.313, "b": 8.215, "c": 15.312, "beta": 103.65}, "sites": [["Tl", "4e", 0.0269, 0.0184, 0.1227], ["Tl", "4e", 0.1996, 0.101, 0.6344], ["Tl", "4e", 0.3903, 0.6731, 0.6129], ["Tl", "4e", 0.3964, 0.7032, 0.3609], ["Sn", "4e", 0.2084, 0.1157, 0.3793], ["S", "4e", 0.0559, 0.6869, 0.2171], ["S", "4e", 0.1762, 0.6196, 0.9674], ["S", "4e", 0.3025, 0.1481, 0.9687], ["S", "4e", 0.405, 0.0545, 0.2913]], "relaxed_in": "r²SCAN+rVV10", "starting_structure": "a measured one from the Crystallography Open Database"}, "ground_state": {"method": "r²SCAN+rVV10", "program": "our DFT code", "energy_above_hull_meV_per_atom": 0, "magnetic_order": "none"}, "notes_on_the_results": {"notes": ["Part of Tl 6p lies far down, among the s bands, which pull its lower mark down to −12.4 eV, and can pull its centre too, which comes out at −4.04 eV, so neither is given as a value.", "Part of Sn 5p lies far down, among the s bands, which pull its lower mark down to −12.3 eV, and can pull its centre too, which comes out at −5.73 eV, so neither is given as a value.", "The remaining notes are on the crystal's structure and ground state.", "The ground state's band edges weren't searched for again with spin–orbit coupling, so its gap with that may be too wide."]}, "run_times": {"this_property": ["Our DFT code, r²SCAN+rVV10 single point with density of states (36 atoms, 3×3×3 k-mesh, 196-point k-mesh for the density of states): 2.2 min on 16 vCPUs (AMD EPYC)."]}}